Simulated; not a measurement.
{"formula": "CaPdGa6", "space_group": "P4/mmm", "property": "electric field gradients and quadrupole couplings", "method": {"name": "r²SCAN", "program": "our DFT code", "known_error": "In our tests on 74 crystals, 83 quadrupole couplings of various elements lay typically 10% from the measured ones, and within 25% four times in five, though small ones can be far off."}, "notes": ["The gradients are for atoms at rest. Vzz is the tensor's principal value of largest size. A coupling is the size of eQVzz/h, for the isotope's tabulated quadrupole moment Q (Stone, IAEA, INDC(NDS)-0833, 2021). A site's number counts its element's sites in the structure's order.", "The gradient at Pd is what is left of large parts that cancel. In our repeats of gradients over 0.3 × 10²¹ V/m² that passed our other checks, our DFT code's and VASP's sizes differed by over a quarter at 3 of 36 sites of Pd and 12 of 55 of Pt."], "caution": "Some of these results are doubtful; see the notes after them.", "values": {"sites": {"Ca": {"Vzz_1e21_V_per_m2": 1.17, "asymmetry": 0.0, "isotope": "43Ca", "quadrupole_coupling_size_MHz": 1.15, "highest_NQR_line_MHz": 0.246}, "Pd": {"Vzz_1e21_V_per_m2": 1.72, "asymmetry": 0.0, "isotope": "105Pd", "quadrupole_coupling_size_MHz": 27.4, "highest_NQR_line_MHz": 8.23}, "Ga1": {"Vzz_1e21_V_per_m2": -2.78, "asymmetry": 0.0, "Vzz_axis": "along c (towards a neighbouring Ga)", "isotope": "69Ga", "quadrupole_coupling_size_MHz": 11.5, "highest_NQR_line_MHz": 5.75}, "Ga2": {"Vzz_1e21_V_per_m2": 4.88, "asymmetry": 0.25, "Vzz_axis": "at right angles to c", "isotope": "69Ga", "quadrupole_coupling_size_MHz": 20.2, "highest_NQR_line_MHz": 10.2}}}, "structure": {"cell": {"a": 4.31, "c": 8.085}, "sites": [["Ca", "1a", 0, 0, 0], ["Pd", "1b", 0, 0, 0.5], ["Ga", "2h", 0.5, 0.5, 0.1499], ["Ga", "4i", 0, 0.5, 0.3286]], "relaxed_in": "r²SCAN", "starting_structure": "a calculated one from the Open Quantum Materials Database"}, "ground_state": {"method": "r²SCAN", "program": "our DFT code", "energy_above_hull_meV_per_atom": 0, "magnetic_order": "none"}, "notes_on_the_results": {"notes": ["By Löwdin's projections, Ga1's p orbital along the axis of Vzz holds 0.79 electrons, and the two across it 0.78 each on average; Ga2's p orbital along the axis of Vzz holds 0.58 electrons, and the two across it 0.73 each on average. These counts move charge from anions to cations, so they compare only between sites with like neighbours, and to about 0.03 electron. In our tests an imbalance of under 0.2 electron followed the gradient poorly.", "At Ca and Pd, a coarser mesh of k-points may change the gradient by up to a quarter, or by 0.04 × 10²¹ V/m² where it is small."]}, "run_times": {"this_property": ["Our DFT code, r²SCAN single point with electric field gradients (8 atoms, 2,700 k-points): 17 s on 16 vCPUs (AMD EPYC).", "Our DFT code, r²SCAN single point with electric field gradients (8 atoms, 1,210 k-points): 22 s on 4 vCPUs (AMD EPYC).", "Our DFT code, r²SCAN single point (8 atoms, 576 k-points): 23 s on 4 vCPUs (AMD EPYC).", "Together these used 7.5 vCPU-minutes."]}}